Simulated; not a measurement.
{"formula": "Hf2TiRu", "space_group": "P4/mmm", "property": "plasma frequency and Fermi velocity", "method": {"name": "r²SCAN", "program": "The DFT code and BoltzTraP2 26.3.1", "known_error": "In our tests on 28 metals, its plasma frequencies missed the measured ones by 13% in the median and were mostly too high, most of all in the magnets Fe and FeSn, at 1.7 and 2.6 times the measured."}, "notes": ["BoltzTraP2 interpolated the bands from 338 irreducible k-points. The sums over the Fermi surface are at 300 K, without spin–orbit coupling. The plasma frequency is Drude's, unscreened. All electrons are taken to have one mean free path λ, which isn't calculated. Correlations that make electrons heavier are left out.", "These are the figures of the magnetic order that is given, and can change much with that order.", "The remaining notes are on the crystal's structure and ground state.", "r²SCAN can give a metal moments that are too large, or that the real one lacks, and can choose the wrong order."], "structure": {"cell": {"a": 3.257, "c": 6.954}, "sites": [["Hf", "2g", 0, 0, 0.2695], ["Ti", "1c", 0.5, 0.5, 0], ["Ru", "1d", 0.5, 0.5, 0.5]], "relaxed_in": "r²SCAN", "starting_structure": "a calculated one from the Alexandria database"}, "values": {"plasma_frequency_eV": 3.54, "rms_fermi_velocity_1e5_m_per_s": 2.93, "resistivity_times_mean_free_path_1e-16_ohm_m2": 13.1, "lowest_plasma_frequency_eV": 2.89, "highest_plasma_frequency_eV": 3.83, "resistivity_times_mean_free_path_along_best_axis_1e-16_ohm_m2": 11.1, "resistivity_times_mean_free_path_along_worst_axis_1e-16_ohm_m2": 20.6}, "ground_state": {"method": "r²SCAN", "program": "dft", "energy_above_hull_meV_per_atom": 57, "magnetic_order": "antiferromagnetic"}, "notes_on_the_results": {"notes": ["The plasma frequency is 3.83 eV in the ab plane and 2.89 along c, with a root mean square of 3.54. On their own k-mesh, these sums have 1.03 states per eV and atom at the Fermi level.", "The resistivity times λ is 11.1 × 10⁻¹⁶ Ω m² in the ab plane and 20.6 along c, with a harmonic mean of 13.1."]}, "run_times": {"this_property": ["r²SCAN single point with band energies, 5 runs (8 atoms, 800 k-points, spin-polarised): from 14 s (bands at 60 k-points) to 42 s (bands at 338 k-points) on 16 vCPUs, summing to 2.5 min.", "BoltzTraP2, band interpolation and Boltzmann transport, 3 runs (8 atoms, 14 bands): from 6 s (60 irreducible k-points) to 6 s (338 irreducible k-points) on 4 vCPUs (AMD EPYC), summing to 18 s.", "Together these used 41 vCPU-minutes."]}}